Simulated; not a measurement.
{"series": "XPS shifts: oxygen vacancies in amorphous In–Ga–Zn oxides with Ga:Zn = 2:1", "what_changes": "In's share of the cations, and the rate of cooling where the members' names differ in it", "about": "These values are gathered from the members' own records, and the series may have further members that aren't given here. A pair of members is compared in the methods that have both. The methods disagree on it if two put it in opposite orders, each by more than any stated margin, and it's otherwise too close to tell if one is within that margin. Signs are counted likewise. A percentage is null where the mean size is within the margin. Agreement between methods doesn't show that they're right.", "quantities": [{"quantity": "the mean over a film of the Ga 2p shift of a metal with a share of the trapped electrons at charge 0, with the hole, in eV", "methods_and_checks": ["Plane-wave PAW DFT in VASP 6.6.1, with the potentials In_d, Ga_d_GW, Zn, O and H, at 450 eV, in a periodic amorphous cell of about 72 metal atoms, made self-consistent at the one k-point (¼, ¼, ¼). Each run begins with a rough one in PBEsol, which in a charged cell gives a BRMIX warning, as it starts from neutral atoms. Every run is a single point at a structure that r²SCAN relaxed in our DFT code, in a cell that a learned potential had quenched. A defect's structure is a minimum from a search about one site. It needn't be the lowest there, nor its charge the stable one. The cell has one defect for about 100 O, and a uniform background cancels any charge. Its O are matched to the perfect film's by the least movement, which also names any vacant site, and a distance from the defect is from the nearest of that site and its H. r²SCAN and LAK are meta-GGAs, and HSE06 is a screened hybrid. A shift is a core electron's binding energy, as XPS sees it, less its element's mean in the perfect cell. An initial-state shift has no hole, and is that of the depth of r²SCAN's 1s level, for the metals too. A shift with the hole comes from the cost in total energy of taking an electron from one atom's O 1s, In 3d, Ga 2p or Zn 2p shell and out of the cell, while the valence electrons relax, without spin, and the atoms and the other core electrons are held. That cost less the 1s level's depth is set against its mean over eight O, or two atoms of that metal, drawn at random from the perfect cell, and the difference is added to the initial-state shift. A defect's cell is aligned with the perfect one on the levels of the half of the atoms that lie furthest from the defect. The atoms described are any hydroxyl's O, the nearest metal to any H on metal and, where electrons are trapped, the nearby metal or pair of metals whose spheres gain most s electrons in r²SCAN. Beside an H, those must also match the metals that hold the electrons in our DFT code. If that leaves no O or no metal, the most changed one is added, which is that within 4 Å whose 1s level the defect moves most, up or down. In, Ga and Zn count as bonded to O within 2.65, 2.35 and 2.5 Å, and to H within 2.45, 2.2 and 2.25, and H to O within 1.3. An initial-state shift can have the wrong sign beside a defect: in our first 450 or so defects, r²SCAN's hole added 0.4 to 1.0 eV at a hydroxyl, and took 0.3 to 1.0 eV from a metal with trapped electrons, 0.2 ± 0.1 from a hydride's metal and 0.1 ± 0.2 from an O beside a vacancy. Beside a charged defect that was alone, with no free carriers, the shifts would be roughly 0.2 eV higher for each positive charge and lower for each negative one, which can be 100% of them, and that isn't added. The few drawn atoms leave the zero of the shifts with a hole unsure by about 0.04 eV, or 8% of a shift of 0.5 eV. In five defects' cells, a cutoff of 600 eV or four k-points moved r²SCAN's shifts by at most 0.01 eV, or 2% of their mean size. Between gases, such shifts were within about 5% of those of PySCF with all electrons, though each metal had only two or three gases. No larger cell was tried, and no second code has repeated a film. Against hydroxyls' measured O 1s shifts in eight crystalline hydroxides and oxyhydroxides, r²SCAN's were 14% (0.16 eV) off on average, mostly too small, which passes our bar of 25%. LAK's and HSE06's were 12% off. In amorphous InGaZnO₄, ZnGa₂O₄ and ZnAl₂O₄, seven separations of O 1s from a metal's line, less the same in that metal's own oxide, were 92% (0.23 eV) off in r²SCAN, which misses that bar, though the sources themselves scatter by 0.1 to 0.3 eV. The shifts of metal–metal bonds in GaSe and InSe had the right sign and were 33% too small, but are too few for a test. No shift at a vacancy or a hydride was checked. Sites with no such form, which can be most of them, give no value. Two sites that lead to one form count once, and a quantity is over those that have it in all its methods. The methods share their atoms, so they can agree on a difference that is only the sample's scatter."], "members": [{"member": "In:Ga:Zn = 0:2:1, cooled at 10 K/ps", "note": "Over 52 values, with a standard error of about 0.04. In 14, the form leaves a lasting rearrangement of the film.", "r²SCAN": -0.43, "LAK": -0.42, "HSE06": -0.46}, {"member": "In:Ga:Zn = 1:2:1, cooled at 10 K/ps", "note": "Over 38 values, with a standard error of about 0.04. In 7, the form leaves a lasting rearrangement of the film.", "r²SCAN": -0.32, "LAK": -0.35, "HSE06": -0.35}, {"member": "In:Ga:Zn = 3:2:1, cooled at 10 K/ps", "note": "Over 19 values, with a standard error of about 0.05. In 2, the form relaxes to another structure in HSE06. In 2, the form leaves a lasting rearrangement of the film.", "r²SCAN": -0.47, "LAK": -0.5, "HSE06": -0.52}], "agreement": {"margin": 0.07, "all methods": {"on_each_member's_sign": {"agree": 3, "disagree": 0}, "on_each_pair's_order": {"agree": 1, "disagree": 0, "too_close_to_tell": 2}}, "LAK against r²SCAN": {"on_each_member's_sign": {"agree": 3, "disagree": 0}, "on_each_pair's_order": {"agree": 1, "disagree": 0, "too_close_to_tell": 2}, "mean_difference": -0.0167, "mean_absolute_difference_as_percent_of_the_mean_size": 5.7, "mean_absolute_difference_in_changes_between_members_as_percent_of_their_mean_size": 26.7}, "HSE06 against r²SCAN": {"on_each_member's_sign": {"agree": 3, "disagree": 0}, "on_each_pair's_order": {"agree": 2, "disagree": 0, "too_close_to_tell": 1}, "mean_difference": -0.0367, "mean_absolute_difference_as_percent_of_the_mean_size": 9.0, "mean_absolute_difference_in_changes_between_members_as_percent_of_their_mean_size": 13.3}}}, {"quantity": "the mean over a film of the Ga 2p shift of the most changed metal within 4 Å at charge +2, with the hole, in eV", "methods_and_checks": ["Plane-wave PAW DFT in VASP 6.6.1, with the potentials In_d, Ga_d_GW, Zn, O and H, at 450 eV, in a periodic amorphous cell of about 72 metal atoms, made self-consistent at the one k-point (¼, ¼, ¼). Each run begins with a rough one in PBEsol, which in a charged cell gives a BRMIX warning, as it starts from neutral atoms. Every run is a single point at a structure that r²SCAN relaxed in our DFT code, in a cell that a learned potential had quenched. A defect's structure is a minimum from a search about one site. It needn't be the lowest there, nor its charge the stable one. The cell has one defect for about 100 O, and a uniform background cancels any charge. Its O are matched to the perfect film's by the least movement, which also names any vacant site, and a distance from the defect is from the nearest of that site and its H. r²SCAN and LAK are meta-GGAs, and HSE06 is a screened hybrid. A shift is a core electron's binding energy, as XPS sees it, less its element's mean in the perfect cell. An initial-state shift has no hole, and is that of the depth of r²SCAN's 1s level, for the metals too. A shift with the hole comes from the cost in total energy of taking an electron from one atom's O 1s, In 3d, Ga 2p or Zn 2p shell and out of the cell, while the valence electrons relax, without spin, and the atoms and the other core electrons are held. That cost less the 1s level's depth is set against its mean over eight O, or two atoms of that metal, drawn at random from the perfect cell, and the difference is added to the initial-state shift. A defect's cell is aligned with the perfect one on the levels of the half of the atoms that lie furthest from the defect. The atoms described are any hydroxyl's O, the nearest metal to any H on metal and, where electrons are trapped, the nearby metal or pair of metals whose spheres gain most s electrons in r²SCAN. Beside an H, those must also match the metals that hold the electrons in our DFT code. If that leaves no O or no metal, the most changed one is added, which is that within 4 Å whose 1s level the defect moves most, up or down. In, Ga and Zn count as bonded to O within 2.65, 2.35 and 2.5 Å, and to H within 2.45, 2.2 and 2.25, and H to O within 1.3. An initial-state shift can have the wrong sign beside a defect: in our first 450 or so defects, r²SCAN's hole added 0.4 to 1.0 eV at a hydroxyl, and took 0.3 to 1.0 eV from a metal with trapped electrons, 0.2 ± 0.1 from a hydride's metal and 0.1 ± 0.2 from an O beside a vacancy. Beside a charged defect that was alone, with no free carriers, the shifts would be roughly 0.2 eV higher for each positive charge and lower for each negative one, which can be 100% of them, and that isn't added. The few drawn atoms leave the zero of the shifts with a hole unsure by about 0.04 eV, or 8% of a shift of 0.5 eV. In five defects' cells, a cutoff of 600 eV or four k-points moved r²SCAN's shifts by at most 0.01 eV, or 2% of their mean size. Between gases, such shifts were within about 5% of those of PySCF with all electrons, though each metal had only two or three gases. No larger cell was tried, and no second code has repeated a film. Against hydroxyls' measured O 1s shifts in eight crystalline hydroxides and oxyhydroxides, r²SCAN's were 14% (0.16 eV) off on average, mostly too small, which passes our bar of 25%. LAK's and HSE06's were 12% off. In amorphous InGaZnO₄, ZnGa₂O₄ and ZnAl₂O₄, seven separations of O 1s from a metal's line, less the same in that metal's own oxide, were 92% (0.23 eV) off in r²SCAN, which misses that bar, though the sources themselves scatter by 0.1 to 0.3 eV. The shifts of metal–metal bonds in GaSe and InSe had the right sign and were 33% too small, but are too few for a test. No shift at a vacancy or a hydride was checked. Sites with no such form, which can be most of them, give no value. Two sites that lead to one form count once, and a quantity is over those that have it in all its methods. The methods share their atoms, so they can agree on a difference that is only the sample's scatter."], "members": [{"member": "In:Ga:Zn = 0:2:1, cooled at 10 K/ps", "note": "Over 22 values, with a standard error of about 0.07. In 10, the form leaves a lasting rearrangement of the film. In 2, the form lies over another that a wider search found at its site.", "r²SCAN": 0.56, "LAK": 0.58, "HSE06": 0.61}, {"member": "In:Ga:Zn = 1:2:1, cooled at 10 K/ps", "note": "Over 16 values, with a standard error of about 0.08. In 6, the form leaves a lasting rearrangement of the film. In 2, the form lies over another that a wider search found at its site. In 1, the form relaxes to another structure in HSE06.", "r²SCAN": 0.58, "LAK": 0.59, "HSE06": 0.63}, {"member": "In:Ga:Zn = 3:2:1, cooled at 10 K/ps", "note": "Over 9 values, with a standard error of about 0.17. In 4, the form leaves a lasting rearrangement of the film. In 2, the form lies over another that a wider search found at its site.", "r²SCAN": 0.33, "LAK": 0.33, "HSE06": 0.36}], "agreement": {"margin": 0.24, "all methods": {"on_each_member's_sign": {"agree": 3, "disagree": 0}, "on_each_pair's_order": {"agree": 1, "disagree": 0, "too_close_to_tell": 2}}, "LAK against r²SCAN": {"on_each_member's_sign": {"agree": 3, "disagree": 0}, "on_each_pair's_order": {"agree": 1, "disagree": 0, "too_close_to_tell": 2}, "mean_difference": 0.01, "mean_absolute_difference_as_percent_of_the_mean_size": 2.0, "mean_absolute_difference_in_changes_between_members_as_percent_of_their_mean_size": null}, "HSE06 against r²SCAN": {"on_each_member's_sign": {"agree": 3, "disagree": 0}, "on_each_pair's_order": {"agree": 1, "disagree": 0, "too_close_to_tell": 2}, "mean_difference": 0.0433, "mean_absolute_difference_as_percent_of_the_mean_size": 8.8, "mean_absolute_difference_in_changes_between_members_as_percent_of_their_mean_size": null}}}, {"quantity": "the mean over a film of the O 1s shift of the most changed O within 4 Å at charge +2, with the hole, in eV", "methods_and_checks": ["Plane-wave PAW DFT in VASP 6.6.1, with the potentials In_d, Ga_d_GW, Zn, O and H, at 450 eV, in a periodic amorphous cell of about 72 metal atoms, made self-consistent at the one k-point (¼, ¼, ¼). Each run begins with a rough one in PBEsol, which in a charged cell gives a BRMIX warning, as it starts from neutral atoms. Every run is a single point at a structure that r²SCAN relaxed in our DFT code, in a cell that a learned potential had quenched. A defect's structure is a minimum from a search about one site. It needn't be the lowest there, nor its charge the stable one. The cell has one defect for about 100 O, and a uniform background cancels any charge. Its O are matched to the perfect film's by the least movement, which also names any vacant site, and a distance from the defect is from the nearest of that site and its H. r²SCAN and LAK are meta-GGAs, and HSE06 is a screened hybrid. A shift is a core electron's binding energy, as XPS sees it, less its element's mean in the perfect cell. An initial-state shift has no hole, and is that of the depth of r²SCAN's 1s level, for the metals too. A shift with the hole comes from the cost in total energy of taking an electron from one atom's O 1s, In 3d, Ga 2p or Zn 2p shell and out of the cell, while the valence electrons relax, without spin, and the atoms and the other core electrons are held. That cost less the 1s level's depth is set against its mean over eight O, or two atoms of that metal, drawn at random from the perfect cell, and the difference is added to the initial-state shift. A defect's cell is aligned with the perfect one on the levels of the half of the atoms that lie furthest from the defect. The atoms described are any hydroxyl's O, the nearest metal to any H on metal and, where electrons are trapped, the nearby metal or pair of metals whose spheres gain most s electrons in r²SCAN. Beside an H, those must also match the metals that hold the electrons in our DFT code. If that leaves no O or no metal, the most changed one is added, which is that within 4 Å whose 1s level the defect moves most, up or down. In, Ga and Zn count as bonded to O within 2.65, 2.35 and 2.5 Å, and to H within 2.45, 2.2 and 2.25, and H to O within 1.3. An initial-state shift can have the wrong sign beside a defect: in our first 450 or so defects, r²SCAN's hole added 0.4 to 1.0 eV at a hydroxyl, and took 0.3 to 1.0 eV from a metal with trapped electrons, 0.2 ± 0.1 from a hydride's metal and 0.1 ± 0.2 from an O beside a vacancy. Beside a charged defect that was alone, with no free carriers, the shifts would be roughly 0.2 eV higher for each positive charge and lower for each negative one, which can be 100% of them, and that isn't added. The few drawn atoms leave the zero of the shifts with a hole unsure by about 0.04 eV, or 8% of a shift of 0.5 eV. In five defects' cells, a cutoff of 600 eV or four k-points moved r²SCAN's shifts by at most 0.01 eV, or 2% of their mean size. Between gases, such shifts were within about 5% of those of PySCF with all electrons, though each metal had only two or three gases. No larger cell was tried, and no second code has repeated a film. Against hydroxyls' measured O 1s shifts in eight crystalline hydroxides and oxyhydroxides, r²SCAN's were 14% (0.16 eV) off on average, mostly too small, which passes our bar of 25%. LAK's and HSE06's were 12% off. In amorphous InGaZnO₄, ZnGa₂O₄ and ZnAl₂O₄, seven separations of O 1s from a metal's line, less the same in that metal's own oxide, were 92% (0.23 eV) off in r²SCAN, which misses that bar, though the sources themselves scatter by 0.1 to 0.3 eV. The shifts of metal–metal bonds in GaSe and InSe had the right sign and were 33% too small, but are too few for a test. No shift at a vacancy or a hydride was checked. Sites with no such form, which can be most of them, give no value. Two sites that lead to one form count once, and a quantity is over those that have it in all its methods. The methods share their atoms, so they can agree on a difference that is only the sample's scatter."], "members": [{"member": "In:Ga:Zn = 0:2:1, cooled at 10 K/ps", "note": "Over 34 values, with a standard error of about 0.09. In 15, the form leaves a lasting rearrangement of the film. In 3, the form lies over another that a wider search found at its site.", "r²SCAN": 0.41, "LAK": 0.42, "HSE06": 0.43}, {"member": "In:Ga:Zn = 1:2:1, cooled at 10 K/ps", "note": "Over 34 values, with a standard error of about 0.07. In 12, the form leaves a lasting rearrangement of the film. In 4, the form lies over another that a wider search found at its site. In 2, the form relaxes to another structure in HSE06.", "r²SCAN": 0.47, "LAK": 0.48, "HSE06": 0.49}, {"member": "In:Ga:Zn = 3:2:1, cooled at 10 K/ps", "note": "Over 36 values, with a standard error of about 0.09. In 7, the form lies over another that a wider search found at its site. In 11, the form leaves a lasting rearrangement of the film. In 1, the form relaxes to another structure in HSE06.", "r²SCAN": 0.38, "LAK": 0.39, "HSE06": 0.41}], "agreement": {"margin": 0.12, "all methods": {"on_each_member's_sign": {"agree": 3, "disagree": 0}, "on_each_pair's_order": {"agree": 0, "disagree": 0, "too_close_to_tell": 3}}, "LAK against r²SCAN": {"on_each_member's_sign": {"agree": 3, "disagree": 0}, "on_each_pair's_order": {"agree": 0, "disagree": 0, "too_close_to_tell": 3}, "mean_difference": 0.01, "mean_absolute_difference_as_percent_of_the_mean_size": 2.4, "mean_absolute_difference_in_changes_between_members_as_percent_of_their_mean_size": null}, "HSE06 against r²SCAN": {"on_each_member's_sign": {"agree": 3, "disagree": 0}, "on_each_pair's_order": {"agree": 0, "disagree": 0, "too_close_to_tell": 3}, "mean_difference": 0.0233, "mean_absolute_difference_as_percent_of_the_mean_size": 5.6, "mean_absolute_difference_in_changes_between_members_as_percent_of_their_mean_size": null}}}, {"quantity": "the mean over a film of the O 1s shift of the most changed O within 4 Å at charge 0, with the hole, in eV", "methods_and_checks": ["Plane-wave PAW DFT in VASP 6.6.1, with the potentials In_d, Ga_d_GW, Zn, O and H, at 450 eV, in a periodic amorphous cell of about 72 metal atoms, made self-consistent at the one k-point (¼, ¼, ¼). Each run begins with a rough one in PBEsol, which in a charged cell gives a BRMIX warning, as it starts from neutral atoms. Every run is a single point at a structure that r²SCAN relaxed in our DFT code, in a cell that a learned potential had quenched. A defect's structure is a minimum from a search about one site. It needn't be the lowest there, nor its charge the stable one. The cell has one defect for about 100 O, and a uniform background cancels any charge. Its O are matched to the perfect film's by the least movement, which also names any vacant site, and a distance from the defect is from the nearest of that site and its H. r²SCAN and LAK are meta-GGAs, and HSE06 is a screened hybrid. A shift is a core electron's binding energy, as XPS sees it, less its element's mean in the perfect cell. An initial-state shift has no hole, and is that of the depth of r²SCAN's 1s level, for the metals too. A shift with the hole comes from the cost in total energy of taking an electron from one atom's O 1s, In 3d, Ga 2p or Zn 2p shell and out of the cell, while the valence electrons relax, without spin, and the atoms and the other core electrons are held. That cost less the 1s level's depth is set against its mean over eight O, or two atoms of that metal, drawn at random from the perfect cell, and the difference is added to the initial-state shift. A defect's cell is aligned with the perfect one on the levels of the half of the atoms that lie furthest from the defect. The atoms described are any hydroxyl's O, the nearest metal to any H on metal and, where electrons are trapped, the nearby metal or pair of metals whose spheres gain most s electrons in r²SCAN. Beside an H, those must also match the metals that hold the electrons in our DFT code. If that leaves no O or no metal, the most changed one is added, which is that within 4 Å whose 1s level the defect moves most, up or down. In, Ga and Zn count as bonded to O within 2.65, 2.35 and 2.5 Å, and to H within 2.45, 2.2 and 2.25, and H to O within 1.3. An initial-state shift can have the wrong sign beside a defect: in our first 450 or so defects, r²SCAN's hole added 0.4 to 1.0 eV at a hydroxyl, and took 0.3 to 1.0 eV from a metal with trapped electrons, 0.2 ± 0.1 from a hydride's metal and 0.1 ± 0.2 from an O beside a vacancy. Beside a charged defect that was alone, with no free carriers, the shifts would be roughly 0.2 eV higher for each positive charge and lower for each negative one, which can be 100% of them, and that isn't added. The few drawn atoms leave the zero of the shifts with a hole unsure by about 0.04 eV, or 8% of a shift of 0.5 eV. In five defects' cells, a cutoff of 600 eV or four k-points moved r²SCAN's shifts by at most 0.01 eV, or 2% of their mean size. Between gases, such shifts were within about 5% of those of PySCF with all electrons, though each metal had only two or three gases. No larger cell was tried, and no second code has repeated a film. Against hydroxyls' measured O 1s shifts in eight crystalline hydroxides and oxyhydroxides, r²SCAN's were 14% (0.16 eV) off on average, mostly too small, which passes our bar of 25%. LAK's and HSE06's were 12% off. In amorphous InGaZnO₄, ZnGa₂O₄ and ZnAl₂O₄, seven separations of O 1s from a metal's line, less the same in that metal's own oxide, were 92% (0.23 eV) off in r²SCAN, which misses that bar, though the sources themselves scatter by 0.1 to 0.3 eV. The shifts of metal–metal bonds in GaSe and InSe had the right sign and were 33% too small, but are too few for a test. No shift at a vacancy or a hydride was checked. Sites with no such form, which can be most of them, give no value. Two sites that lead to one form count once, and a quantity is over those that have it in all its methods. The methods share their atoms, so they can agree on a difference that is only the sample's scatter."], "members": [{"member": "In:Ga:Zn = 0:2:1, cooled at 10 K/ps", "note": "Over 32 values, with a standard error of about 0.10. In 8, the form leaves a lasting rearrangement of the film.", "r²SCAN": -0.15, "LAK": -0.15, "HSE06": -0.16}, {"member": "In:Ga:Zn = 1:2:1, cooled at 10 K/ps", "note": "Over 32 values, with a standard error of about 0.09. In 7, the form leaves a lasting rearrangement of the film.", "r²SCAN": -0.12, "LAK": -0.13, "HSE06": -0.14}, {"member": "In:Ga:Zn = 3:2:1, cooled at 10 K/ps", "note": "Over 32 values, with a standard error of about 0.08. In 3, the form relaxes to another structure in HSE06. In 5, the form is shallow in r²SCAN, and may ionise in a larger cell. In 2, the form leaves a lasting rearrangement of the film.", "r²SCAN": -0.07, "LAK": -0.09, "HSE06": -0.09}], "agreement": {"margin": 0.14, "all methods": {"on_each_member's_sign": {"agree": 1, "disagree": 0, "too_close_to_tell": 2}, "on_each_pair's_order": {"agree": 0, "disagree": 0, "too_close_to_tell": 3}}, "LAK against r²SCAN": {"on_each_member's_sign": {"agree": 1, "disagree": 0, "too_close_to_tell": 2}, "on_each_pair's_order": {"agree": 0, "disagree": 0, "too_close_to_tell": 3}, "mean_difference": -0.01, "mean_absolute_difference_as_percent_of_the_mean_size": null, "mean_absolute_difference_in_changes_between_members_as_percent_of_their_mean_size": null}, "HSE06 against r²SCAN": {"on_each_member's_sign": {"agree": 1, "disagree": 0, "too_close_to_tell": 2}, "on_each_pair's_order": {"agree": 0, "disagree": 0, "too_close_to_tell": 3}, "mean_difference": -0.0167, "mean_absolute_difference_as_percent_of_the_mean_size": null, "mean_absolute_difference_in_changes_between_members_as_percent_of_their_mean_size": null}}}, {"quantity": "the mean over a film of the Zn 2p shift of a metal with a share of the trapped electrons at charge 0, with the hole, in eV", "methods_and_checks": ["Plane-wave PAW DFT in VASP 6.6.1, with the potentials In_d, Ga_d_GW, Zn, O and H, at 450 eV, in a periodic amorphous cell of about 72 metal atoms, made self-consistent at the one k-point (¼, ¼, ¼). Each run begins with a rough one in PBEsol, which in a charged cell gives a BRMIX warning, as it starts from neutral atoms. Every run is a single point at a structure that r²SCAN relaxed in our DFT code, in a cell that a learned potential had quenched. A defect's structure is a minimum from a search about one site. It needn't be the lowest there, nor its charge the stable one. The cell has one defect for about 100 O, and a uniform background cancels any charge. Its O are matched to the perfect film's by the least movement, which also names any vacant site, and a distance from the defect is from the nearest of that site and its H. r²SCAN and LAK are meta-GGAs, and HSE06 is a screened hybrid. A shift is a core electron's binding energy, as XPS sees it, less its element's mean in the perfect cell. An initial-state shift has no hole, and is that of the depth of r²SCAN's 1s level, for the metals too. A shift with the hole comes from the cost in total energy of taking an electron from one atom's O 1s, In 3d, Ga 2p or Zn 2p shell and out of the cell, while the valence electrons relax, without spin, and the atoms and the other core electrons are held. That cost less the 1s level's depth is set against its mean over eight O, or two atoms of that metal, drawn at random from the perfect cell, and the difference is added to the initial-state shift. A defect's cell is aligned with the perfect one on the levels of the half of the atoms that lie furthest from the defect. The atoms described are any hydroxyl's O, the nearest metal to any H on metal and, where electrons are trapped, the nearby metal or pair of metals whose spheres gain most s electrons in r²SCAN. Beside an H, those must also match the metals that hold the electrons in our DFT code. If that leaves no O or no metal, the most changed one is added, which is that within 4 Å whose 1s level the defect moves most, up or down. In, Ga and Zn count as bonded to O within 2.65, 2.35 and 2.5 Å, and to H within 2.45, 2.2 and 2.25, and H to O within 1.3. An initial-state shift can have the wrong sign beside a defect: in our first 450 or so defects, r²SCAN's hole added 0.4 to 1.0 eV at a hydroxyl, and took 0.3 to 1.0 eV from a metal with trapped electrons, 0.2 ± 0.1 from a hydride's metal and 0.1 ± 0.2 from an O beside a vacancy. Beside a charged defect that was alone, with no free carriers, the shifts would be roughly 0.2 eV higher for each positive charge and lower for each negative one, which can be 100% of them, and that isn't added. The few drawn atoms leave the zero of the shifts with a hole unsure by about 0.04 eV, or 8% of a shift of 0.5 eV. In five defects' cells, a cutoff of 600 eV or four k-points moved r²SCAN's shifts by at most 0.01 eV, or 2% of their mean size. Between gases, such shifts were within about 5% of those of PySCF with all electrons, though each metal had only two or three gases. No larger cell was tried, and no second code has repeated a film. Against hydroxyls' measured O 1s shifts in eight crystalline hydroxides and oxyhydroxides, r²SCAN's were 14% (0.16 eV) off on average, mostly too small, which passes our bar of 25%. LAK's and HSE06's were 12% off. In amorphous InGaZnO₄, ZnGa₂O₄ and ZnAl₂O₄, seven separations of O 1s from a metal's line, less the same in that metal's own oxide, were 92% (0.23 eV) off in r²SCAN, which misses that bar, though the sources themselves scatter by 0.1 to 0.3 eV. The shifts of metal–metal bonds in GaSe and InSe had the right sign and were 33% too small, but are too few for a test. No shift at a vacancy or a hydride was checked. Sites with no such form, which can be most of them, give no value. Two sites that lead to one form count once, and a quantity is over those that have it in all its methods. The methods share their atoms, so they can agree on a difference that is only the sample's scatter."], "members": [{"member": "In:Ga:Zn = 0:2:1, cooled at 10 K/ps", "note": "Over 9 values, with a standard error of about 0.09. In 2, the form leaves a lasting rearrangement of the film.", "r²SCAN": 0.32, "LAK": 0.31, "HSE06": 0.28}, {"member": "In:Ga:Zn = 1:2:1, cooled at 10 K/ps", "note": "Over 5 values, with a standard error of about 0.16. In 1, the form leaves a lasting rearrangement of the film.", "r²SCAN": -0.02, "LAK": -0.07, "HSE06": -0.08}, {"member": "In:Ga:Zn = 3:2:1, cooled at 10 K/ps", "note": "Over 5 values, with a standard error of about 0.11.", "r²SCAN": 0.13, "LAK": 0.1, "HSE06": 0.06}], "agreement": {"margin": 0.23, "all methods": {"on_each_member's_sign": {"agree": 1, "disagree": 0, "too_close_to_tell": 2}, "on_each_pair's_order": {"agree": 1, "disagree": 0, "too_close_to_tell": 2}}, "LAK against r²SCAN": {"on_each_member's_sign": {"agree": 1, "disagree": 0, "too_close_to_tell": 2}, "on_each_pair's_order": {"agree": 1, "disagree": 0, "too_close_to_tell": 2}, "mean_difference": -0.03, "mean_absolute_difference_as_percent_of_the_mean_size": null, "mean_absolute_difference_in_changes_between_members_as_percent_of_their_mean_size": null}, "HSE06 against r²SCAN": {"on_each_member's_sign": {"agree": 1, "disagree": 0, "too_close_to_tell": 2}, "on_each_pair's_order": {"agree": 1, "disagree": 0, "too_close_to_tell": 2}, "mean_difference": -0.0567, "mean_absolute_difference_as_percent_of_the_mean_size": null, "mean_absolute_difference_in_changes_between_members_as_percent_of_their_mean_size": null}}}, {"quantity": "the mean over a film of the Zn 2p shift of the most changed metal within 4 Å at charge +2, with the hole, in eV", "methods_and_checks": ["Plane-wave PAW DFT in VASP 6.6.1, with the potentials In_d, Ga_d_GW, Zn, O and H, at 450 eV, in a periodic amorphous cell of about 72 metal atoms, made self-consistent at the one k-point (¼, ¼, ¼). Each run begins with a rough one in PBEsol, which in a charged cell gives a BRMIX warning, as it starts from neutral atoms. Every run is a single point at a structure that r²SCAN relaxed in our DFT code, in a cell that a learned potential had quenched. A defect's structure is a minimum from a search about one site. It needn't be the lowest there, nor its charge the stable one. The cell has one defect for about 100 O, and a uniform background cancels any charge. Its O are matched to the perfect film's by the least movement, which also names any vacant site, and a distance from the defect is from the nearest of that site and its H. r²SCAN and LAK are meta-GGAs, and HSE06 is a screened hybrid. A shift is a core electron's binding energy, as XPS sees it, less its element's mean in the perfect cell. An initial-state shift has no hole, and is that of the depth of r²SCAN's 1s level, for the metals too. A shift with the hole comes from the cost in total energy of taking an electron from one atom's O 1s, In 3d, Ga 2p or Zn 2p shell and out of the cell, while the valence electrons relax, without spin, and the atoms and the other core electrons are held. That cost less the 1s level's depth is set against its mean over eight O, or two atoms of that metal, drawn at random from the perfect cell, and the difference is added to the initial-state shift. A defect's cell is aligned with the perfect one on the levels of the half of the atoms that lie furthest from the defect. The atoms described are any hydroxyl's O, the nearest metal to any H on metal and, where electrons are trapped, the nearby metal or pair of metals whose spheres gain most s electrons in r²SCAN. Beside an H, those must also match the metals that hold the electrons in our DFT code. If that leaves no O or no metal, the most changed one is added, which is that within 4 Å whose 1s level the defect moves most, up or down. In, Ga and Zn count as bonded to O within 2.65, 2.35 and 2.5 Å, and to H within 2.45, 2.2 and 2.25, and H to O within 1.3. An initial-state shift can have the wrong sign beside a defect: in our first 450 or so defects, r²SCAN's hole added 0.4 to 1.0 eV at a hydroxyl, and took 0.3 to 1.0 eV from a metal with trapped electrons, 0.2 ± 0.1 from a hydride's metal and 0.1 ± 0.2 from an O beside a vacancy. Beside a charged defect that was alone, with no free carriers, the shifts would be roughly 0.2 eV higher for each positive charge and lower for each negative one, which can be 100% of them, and that isn't added. The few drawn atoms leave the zero of the shifts with a hole unsure by about 0.04 eV, or 8% of a shift of 0.5 eV. In five defects' cells, a cutoff of 600 eV or four k-points moved r²SCAN's shifts by at most 0.01 eV, or 2% of their mean size. Between gases, such shifts were within about 5% of those of PySCF with all electrons, though each metal had only two or three gases. No larger cell was tried, and no second code has repeated a film. Against hydroxyls' measured O 1s shifts in eight crystalline hydroxides and oxyhydroxides, r²SCAN's were 14% (0.16 eV) off on average, mostly too small, which passes our bar of 25%. LAK's and HSE06's were 12% off. In amorphous InGaZnO₄, ZnGa₂O₄ and ZnAl₂O₄, seven separations of O 1s from a metal's line, less the same in that metal's own oxide, were 92% (0.23 eV) off in r²SCAN, which misses that bar, though the sources themselves scatter by 0.1 to 0.3 eV. The shifts of metal–metal bonds in GaSe and InSe had the right sign and were 33% too small, but are too few for a test. No shift at a vacancy or a hydride was checked. Sites with no such form, which can be most of them, give no value. Two sites that lead to one form count once, and a quantity is over those that have it in all its methods. The methods share their atoms, so they can agree on a difference that is only the sample's scatter."], "members": [{"member": "In:Ga:Zn = 0:2:1, cooled at 10 K/ps", "note": "Over 12 values, with a standard error of about 0.12. In 5, the form leaves a lasting rearrangement of the film. In 1, the form lies over another that a wider search found at its site.", "r²SCAN": 0.48, "LAK": 0.47, "HSE06": 0.51}, {"member": "In:Ga:Zn = 1:2:1, cooled at 10 K/ps", "note": "Over 12 values, with a standard error of about 0.10. In 3, the form leaves a lasting rearrangement of the film. In 1, the form lies over another that a wider search found at its site.", "r²SCAN": 0.69, "LAK": 0.68, "HSE06": 0.73}, {"member": "In:Ga:Zn = 3:2:1, cooled at 10 K/ps", "note": "Over 9 values, with a standard error of about 0.15. In 5, the form leaves a lasting rearrangement of the film. In 2, the form lies over another that a wider search found at its site.", "r²SCAN": 0.54, "LAK": 0.54, "HSE06": 0.57}], "agreement": {"margin": 0.21, "all methods": {"on_each_member's_sign": {"agree": 3, "disagree": 0}, "on_each_pair's_order": {"agree": 0, "disagree": 0, "too_close_to_tell": 3}}, "LAK against r²SCAN": {"on_each_member's_sign": {"agree": 3, "disagree": 0}, "on_each_pair's_order": {"agree": 0, "disagree": 0, "too_close_to_tell": 3}, "mean_difference": -0.00667, "mean_absolute_difference_as_percent_of_the_mean_size": 1.2, "mean_absolute_difference_in_changes_between_members_as_percent_of_their_mean_size": null}, "HSE06 against r²SCAN": {"on_each_member's_sign": {"agree": 3, "disagree": 0}, "on_each_pair's_order": {"agree": 0, "disagree": 0, "too_close_to_tell": 3}, "mean_difference": 0.0333, "mean_absolute_difference_as_percent_of_the_mean_size": 5.8, "mean_absolute_difference_in_changes_between_members_as_percent_of_their_mean_size": null}}}, {"quantity": "the mean over a film of the change from the perfect film in the mean initial-state shift of the O within 4 Å of the defect at charge +2, in eV", "methods_and_checks": ["Plane-wave PAW DFT in VASP 6.6.1, with the potentials In_d, Ga_d_GW, Zn, O and H, at 450 eV, in a periodic amorphous cell of about 72 metal atoms, made self-consistent at the one k-point (¼, ¼, ¼). Each run begins with a rough one in PBEsol, which in a charged cell gives a BRMIX warning, as it starts from neutral atoms. Every run is a single point at a structure that r²SCAN relaxed in our DFT code, in a cell that a learned potential had quenched. A defect's structure is a minimum from a search about one site. It needn't be the lowest there, nor its charge the stable one. The cell has one defect for about 100 O, and a uniform background cancels any charge. Its O are matched to the perfect film's by the least movement, which also names any vacant site, and a distance from the defect is from the nearest of that site and its H. r²SCAN and LAK are meta-GGAs, and HSE06 is a screened hybrid. A shift is a core electron's binding energy, as XPS sees it, less its element's mean in the perfect cell. An initial-state shift has no hole, and is that of the depth of r²SCAN's 1s level, for the metals too. A shift with the hole comes from the cost in total energy of taking an electron from one atom's O 1s, In 3d, Ga 2p or Zn 2p shell and out of the cell, while the valence electrons relax, without spin, and the atoms and the other core electrons are held. That cost less the 1s level's depth is set against its mean over eight O, or two atoms of that metal, drawn at random from the perfect cell, and the difference is added to the initial-state shift. A defect's cell is aligned with the perfect one on the levels of the half of the atoms that lie furthest from the defect. The atoms described are any hydroxyl's O, the nearest metal to any H on metal and, where electrons are trapped, the nearby metal or pair of metals whose spheres gain most s electrons in r²SCAN. Beside an H, those must also match the metals that hold the electrons in our DFT code. If that leaves no O or no metal, the most changed one is added, which is that within 4 Å whose 1s level the defect moves most, up or down. In, Ga and Zn count as bonded to O within 2.65, 2.35 and 2.5 Å, and to H within 2.45, 2.2 and 2.25, and H to O within 1.3. An initial-state shift can have the wrong sign beside a defect: in our first 450 or so defects, r²SCAN's hole added 0.4 to 1.0 eV at a hydroxyl, and took 0.3 to 1.0 eV from a metal with trapped electrons, 0.2 ± 0.1 from a hydride's metal and 0.1 ± 0.2 from an O beside a vacancy. Beside a charged defect that was alone, with no free carriers, the shifts would be roughly 0.2 eV higher for each positive charge and lower for each negative one, which can be 100% of them, and that isn't added. The few drawn atoms leave the zero of the shifts with a hole unsure by about 0.04 eV, or 8% of a shift of 0.5 eV. In five defects' cells, a cutoff of 600 eV or four k-points moved r²SCAN's shifts by at most 0.01 eV, or 2% of their mean size. Between gases, such shifts were within about 5% of those of PySCF with all electrons, though each metal had only two or three gases. No larger cell was tried, and no second code has repeated a film. Against hydroxyls' measured O 1s shifts in eight crystalline hydroxides and oxyhydroxides, r²SCAN's were 14% (0.16 eV) off on average, mostly too small, which passes our bar of 25%. LAK's and HSE06's were 12% off. In amorphous InGaZnO₄, ZnGa₂O₄ and ZnAl₂O₄, seven separations of O 1s from a metal's line, less the same in that metal's own oxide, were 92% (0.23 eV) off in r²SCAN, which misses that bar, though the sources themselves scatter by 0.1 to 0.3 eV. The shifts of metal–metal bonds in GaSe and InSe had the right sign and were 33% too small, but are too few for a test. No shift at a vacancy or a hydride was checked. Sites with no such form, which can be most of them, give no value. Two sites that lead to one form count once, and a quantity is over those that have it in all its methods. The methods share their atoms, so they can agree on a difference that is only the sample's scatter."], "members": [{"member": "In:Ga:Zn = 0:2:1, cooled at 10 K/ps", "note": "Over 34 values, with a standard error of about 0.02. In 15, the form leaves a lasting rearrangement of the film. In 3, the form lies over another that a wider search found at its site.", "r²SCAN": 0.18}, {"member": "In:Ga:Zn = 1:2:1, cooled at 10 K/ps", "note": "Over 34 values, with a standard error of about 0.02. In 12, the form leaves a lasting rearrangement of the film. In 4, the form lies over another that a wider search found at its site. In 2, the form relaxes to another structure in HSE06.", "r²SCAN": 0.19}, {"member": "In:Ga:Zn = 3:2:1, cooled at 10 K/ps", "note": "Over 36 values, with a standard error of about 0.02. In 7, the form lies over another that a wider search found at its site. In 11, the form leaves a lasting rearrangement of the film. In 1, the form relaxes to another structure in HSE06.", "r²SCAN": 0.16}]}, {"quantity": "the mean over a film of the change from the perfect film in the mean initial-state shift of the O within 4 Å of the defect at charge 0, in eV", "methods_and_checks": ["Plane-wave PAW DFT in VASP 6.6.1, with the potentials In_d, Ga_d_GW, Zn, O and H, at 450 eV, in a periodic amorphous cell of about 72 metal atoms, made self-consistent at the one k-point (¼, ¼, ¼). Each run begins with a rough one in PBEsol, which in a charged cell gives a BRMIX warning, as it starts from neutral atoms. Every run is a single point at a structure that r²SCAN relaxed in our DFT code, in a cell that a learned potential had quenched. A defect's structure is a minimum from a search about one site. It needn't be the lowest there, nor its charge the stable one. The cell has one defect for about 100 O, and a uniform background cancels any charge. Its O are matched to the perfect film's by the least movement, which also names any vacant site, and a distance from the defect is from the nearest of that site and its H. r²SCAN and LAK are meta-GGAs, and HSE06 is a screened hybrid. A shift is a core electron's binding energy, as XPS sees it, less its element's mean in the perfect cell. An initial-state shift has no hole, and is that of the depth of r²SCAN's 1s level, for the metals too. A shift with the hole comes from the cost in total energy of taking an electron from one atom's O 1s, In 3d, Ga 2p or Zn 2p shell and out of the cell, while the valence electrons relax, without spin, and the atoms and the other core electrons are held. That cost less the 1s level's depth is set against its mean over eight O, or two atoms of that metal, drawn at random from the perfect cell, and the difference is added to the initial-state shift. A defect's cell is aligned with the perfect one on the levels of the half of the atoms that lie furthest from the defect. The atoms described are any hydroxyl's O, the nearest metal to any H on metal and, where electrons are trapped, the nearby metal or pair of metals whose spheres gain most s electrons in r²SCAN. Beside an H, those must also match the metals that hold the electrons in our DFT code. If that leaves no O or no metal, the most changed one is added, which is that within 4 Å whose 1s level the defect moves most, up or down. In, Ga and Zn count as bonded to O within 2.65, 2.35 and 2.5 Å, and to H within 2.45, 2.2 and 2.25, and H to O within 1.3. An initial-state shift can have the wrong sign beside a defect: in our first 450 or so defects, r²SCAN's hole added 0.4 to 1.0 eV at a hydroxyl, and took 0.3 to 1.0 eV from a metal with trapped electrons, 0.2 ± 0.1 from a hydride's metal and 0.1 ± 0.2 from an O beside a vacancy. Beside a charged defect that was alone, with no free carriers, the shifts would be roughly 0.2 eV higher for each positive charge and lower for each negative one, which can be 100% of them, and that isn't added. The few drawn atoms leave the zero of the shifts with a hole unsure by about 0.04 eV, or 8% of a shift of 0.5 eV. In five defects' cells, a cutoff of 600 eV or four k-points moved r²SCAN's shifts by at most 0.01 eV, or 2% of their mean size. Between gases, such shifts were within about 5% of those of PySCF with all electrons, though each metal had only two or three gases. No larger cell was tried, and no second code has repeated a film. Against hydroxyls' measured O 1s shifts in eight crystalline hydroxides and oxyhydroxides, r²SCAN's were 14% (0.16 eV) off on average, mostly too small, which passes our bar of 25%. LAK's and HSE06's were 12% off. In amorphous InGaZnO₄, ZnGa₂O₄ and ZnAl₂O₄, seven separations of O 1s from a metal's line, less the same in that metal's own oxide, were 92% (0.23 eV) off in r²SCAN, which misses that bar, though the sources themselves scatter by 0.1 to 0.3 eV. The shifts of metal–metal bonds in GaSe and InSe had the right sign and were 33% too small, but are too few for a test. No shift at a vacancy or a hydride was checked. Sites with no such form, which can be most of them, give no value. Two sites that lead to one form count once, and a quantity is over those that have it in all its methods. The methods share their atoms, so they can agree on a difference that is only the sample's scatter."], "members": [{"member": "In:Ga:Zn = 0:2:1, cooled at 10 K/ps", "note": "Over 32 values, with a standard error of about 0.02. In 8, the form leaves a lasting rearrangement of the film.", "r²SCAN": -0.03}, {"member": "In:Ga:Zn = 1:2:1, cooled at 10 K/ps", "note": "Over 32 values, with a standard error of about 0.01. In 7, the form leaves a lasting rearrangement of the film.", "r²SCAN": 0.0}, {"member": "In:Ga:Zn = 3:2:1, cooled at 10 K/ps", "note": "Over 32 values, with a standard error of about 0.02. In 3, the form relaxes to another structure in HSE06. In 5, the form is shallow in r²SCAN, and may ionise in a larger cell. In 2, the form leaves a lasting rearrangement of the film.", "r²SCAN": 0.03}]}, {"quantity": "the mean over a film of the change from the perfect film in the number of the cell's O with an initial-state shift of over +0.8 eV at charge +2", "methods_and_checks": ["Plane-wave PAW DFT in VASP 6.6.1, with the potentials In_d, Ga_d_GW, Zn, O and H, at 450 eV, in a periodic amorphous cell of about 72 metal atoms, made self-consistent at the one k-point (¼, ¼, ¼). Each run begins with a rough one in PBEsol, which in a charged cell gives a BRMIX warning, as it starts from neutral atoms. Every run is a single point at a structure that r²SCAN relaxed in our DFT code, in a cell that a learned potential had quenched. A defect's structure is a minimum from a search about one site. It needn't be the lowest there, nor its charge the stable one. The cell has one defect for about 100 O, and a uniform background cancels any charge. Its O are matched to the perfect film's by the least movement, which also names any vacant site, and a distance from the defect is from the nearest of that site and its H. r²SCAN and LAK are meta-GGAs, and HSE06 is a screened hybrid. A shift is a core electron's binding energy, as XPS sees it, less its element's mean in the perfect cell. An initial-state shift has no hole, and is that of the depth of r²SCAN's 1s level, for the metals too. A shift with the hole comes from the cost in total energy of taking an electron from one atom's O 1s, In 3d, Ga 2p or Zn 2p shell and out of the cell, while the valence electrons relax, without spin, and the atoms and the other core electrons are held. That cost less the 1s level's depth is set against its mean over eight O, or two atoms of that metal, drawn at random from the perfect cell, and the difference is added to the initial-state shift. A defect's cell is aligned with the perfect one on the levels of the half of the atoms that lie furthest from the defect. The atoms described are any hydroxyl's O, the nearest metal to any H on metal and, where electrons are trapped, the nearby metal or pair of metals whose spheres gain most s electrons in r²SCAN. Beside an H, those must also match the metals that hold the electrons in our DFT code. If that leaves no O or no metal, the most changed one is added, which is that within 4 Å whose 1s level the defect moves most, up or down. In, Ga and Zn count as bonded to O within 2.65, 2.35 and 2.5 Å, and to H within 2.45, 2.2 and 2.25, and H to O within 1.3. An initial-state shift can have the wrong sign beside a defect: in our first 450 or so defects, r²SCAN's hole added 0.4 to 1.0 eV at a hydroxyl, and took 0.3 to 1.0 eV from a metal with trapped electrons, 0.2 ± 0.1 from a hydride's metal and 0.1 ± 0.2 from an O beside a vacancy. Beside a charged defect that was alone, with no free carriers, the shifts would be roughly 0.2 eV higher for each positive charge and lower for each negative one, which can be 100% of them, and that isn't added. The few drawn atoms leave the zero of the shifts with a hole unsure by about 0.04 eV, or 8% of a shift of 0.5 eV. In five defects' cells, a cutoff of 600 eV or four k-points moved r²SCAN's shifts by at most 0.01 eV, or 2% of their mean size. Between gases, such shifts were within about 5% of those of PySCF with all electrons, though each metal had only two or three gases. No larger cell was tried, and no second code has repeated a film. Against hydroxyls' measured O 1s shifts in eight crystalline hydroxides and oxyhydroxides, r²SCAN's were 14% (0.16 eV) off on average, mostly too small, which passes our bar of 25%. LAK's and HSE06's were 12% off. In amorphous InGaZnO₄, ZnGa₂O₄ and ZnAl₂O₄, seven separations of O 1s from a metal's line, less the same in that metal's own oxide, were 92% (0.23 eV) off in r²SCAN, which misses that bar, though the sources themselves scatter by 0.1 to 0.3 eV. The shifts of metal–metal bonds in GaSe and InSe had the right sign and were 33% too small, but are too few for a test. No shift at a vacancy or a hydride was checked. Sites with no such form, which can be most of them, give no value. Two sites that lead to one form count once, and a quantity is over those that have it in all its methods. The methods share their atoms, so they can agree on a difference that is only the sample's scatter."], "members": [{"member": "In:Ga:Zn = 0:2:1, cooled at 10 K/ps", "note": "Over 34 values, with a standard error of about 0.40. In 15, the form leaves a lasting rearrangement of the film. In 3, the form lies over another that a wider search found at its site.", "r²SCAN": 1.24}, {"member": "In:Ga:Zn = 1:2:1, cooled at 10 K/ps", "note": "Over 34 values, with a standard error of about 0.30. In 12, the form leaves a lasting rearrangement of the film. In 4, the form lies over another that a wider search found at its site. In 2, the form relaxes to another structure in HSE06.", "r²SCAN": 1.88}, {"member": "In:Ga:Zn = 3:2:1, cooled at 10 K/ps", "note": "Over 36 values, with a standard error of about 0.23. In 7, the form lies over another that a wider search found at its site. In 11, the form leaves a lasting rearrangement of the film. In 1, the form relaxes to another structure in HSE06.", "r²SCAN": 1.36}]}, {"quantity": "the mean over a film of the change from the perfect film in the number of the cell's O with an initial-state shift of over +0.8 eV at charge 0", "methods_and_checks": ["Plane-wave PAW DFT in VASP 6.6.1, with the potentials In_d, Ga_d_GW, Zn, O and H, at 450 eV, in a periodic amorphous cell of about 72 metal atoms, made self-consistent at the one k-point (¼, ¼, ¼). Each run begins with a rough one in PBEsol, which in a charged cell gives a BRMIX warning, as it starts from neutral atoms. Every run is a single point at a structure that r²SCAN relaxed in our DFT code, in a cell that a learned potential had quenched. A defect's structure is a minimum from a search about one site. It needn't be the lowest there, nor its charge the stable one. The cell has one defect for about 100 O, and a uniform background cancels any charge. Its O are matched to the perfect film's by the least movement, which also names any vacant site, and a distance from the defect is from the nearest of that site and its H. r²SCAN and LAK are meta-GGAs, and HSE06 is a screened hybrid. A shift is a core electron's binding energy, as XPS sees it, less its element's mean in the perfect cell. An initial-state shift has no hole, and is that of the depth of r²SCAN's 1s level, for the metals too. A shift with the hole comes from the cost in total energy of taking an electron from one atom's O 1s, In 3d, Ga 2p or Zn 2p shell and out of the cell, while the valence electrons relax, without spin, and the atoms and the other core electrons are held. That cost less the 1s level's depth is set against its mean over eight O, or two atoms of that metal, drawn at random from the perfect cell, and the difference is added to the initial-state shift. A defect's cell is aligned with the perfect one on the levels of the half of the atoms that lie furthest from the defect. The atoms described are any hydroxyl's O, the nearest metal to any H on metal and, where electrons are trapped, the nearby metal or pair of metals whose spheres gain most s electrons in r²SCAN. Beside an H, those must also match the metals that hold the electrons in our DFT code. If that leaves no O or no metal, the most changed one is added, which is that within 4 Å whose 1s level the defect moves most, up or down. In, Ga and Zn count as bonded to O within 2.65, 2.35 and 2.5 Å, and to H within 2.45, 2.2 and 2.25, and H to O within 1.3. An initial-state shift can have the wrong sign beside a defect: in our first 450 or so defects, r²SCAN's hole added 0.4 to 1.0 eV at a hydroxyl, and took 0.3 to 1.0 eV from a metal with trapped electrons, 0.2 ± 0.1 from a hydride's metal and 0.1 ± 0.2 from an O beside a vacancy. Beside a charged defect that was alone, with no free carriers, the shifts would be roughly 0.2 eV higher for each positive charge and lower for each negative one, which can be 100% of them, and that isn't added. The few drawn atoms leave the zero of the shifts with a hole unsure by about 0.04 eV, or 8% of a shift of 0.5 eV. In five defects' cells, a cutoff of 600 eV or four k-points moved r²SCAN's shifts by at most 0.01 eV, or 2% of their mean size. Between gases, such shifts were within about 5% of those of PySCF with all electrons, though each metal had only two or three gases. No larger cell was tried, and no second code has repeated a film. Against hydroxyls' measured O 1s shifts in eight crystalline hydroxides and oxyhydroxides, r²SCAN's were 14% (0.16 eV) off on average, mostly too small, which passes our bar of 25%. LAK's and HSE06's were 12% off. In amorphous InGaZnO₄, ZnGa₂O₄ and ZnAl₂O₄, seven separations of O 1s from a metal's line, less the same in that metal's own oxide, were 92% (0.23 eV) off in r²SCAN, which misses that bar, though the sources themselves scatter by 0.1 to 0.3 eV. The shifts of metal–metal bonds in GaSe and InSe had the right sign and were 33% too small, but are too few for a test. No shift at a vacancy or a hydride was checked. Sites with no such form, which can be most of them, give no value. Two sites that lead to one form count once, and a quantity is over those that have it in all its methods. The methods share their atoms, so they can agree on a difference that is only the sample's scatter."], "members": [{"member": "In:Ga:Zn = 0:2:1, cooled at 10 K/ps", "note": "Over 32 values, with a standard error of about 0.24. In 8, the form leaves a lasting rearrangement of the film.", "r²SCAN": -0.03}, {"member": "In:Ga:Zn = 1:2:1, cooled at 10 K/ps", "note": "Over 32 values, with a standard error of about 0.20. In 7, the form leaves a lasting rearrangement of the film.", "r²SCAN": 0.16}, {"member": "In:Ga:Zn = 3:2:1, cooled at 10 K/ps", "note": "Over 32 values, with a standard error of about 0.14. In 3, the form relaxes to another structure in HSE06. In 5, the form is shallow in r²SCAN, and may ionise in a larger cell. In 2, the form leaves a lasting rearrangement of the film.", "r²SCAN": 0.28}]}, {"quantity": "the mean over a film of the In 3d shift of a metal with a share of the trapped electrons at charge 0, with the hole, in eV", "methods_and_checks": ["Plane-wave PAW DFT in VASP 6.6.1, with the potentials In_d, Ga_d_GW, Zn, O and H, at 450 eV, in a periodic amorphous cell of about 72 metal atoms, made self-consistent at the one k-point (¼, ¼, ¼). Each run begins with a rough one in PBEsol, which in a charged cell gives a BRMIX warning, as it starts from neutral atoms. Every run is a single point at a structure that r²SCAN relaxed in our DFT code, in a cell that a learned potential had quenched. A defect's structure is a minimum from a search about one site. It needn't be the lowest there, nor its charge the stable one. The cell has one defect for about 100 O, and a uniform background cancels any charge. Its O are matched to the perfect film's by the least movement, which also names any vacant site, and a distance from the defect is from the nearest of that site and its H. r²SCAN and LAK are meta-GGAs, and HSE06 is a screened hybrid. A shift is a core electron's binding energy, as XPS sees it, less its element's mean in the perfect cell. An initial-state shift has no hole, and is that of the depth of r²SCAN's 1s level, for the metals too. A shift with the hole comes from the cost in total energy of taking an electron from one atom's O 1s, In 3d, Ga 2p or Zn 2p shell and out of the cell, while the valence electrons relax, without spin, and the atoms and the other core electrons are held. That cost less the 1s level's depth is set against its mean over eight O, or two atoms of that metal, drawn at random from the perfect cell, and the difference is added to the initial-state shift. A defect's cell is aligned with the perfect one on the levels of the half of the atoms that lie furthest from the defect. The atoms described are any hydroxyl's O, the nearest metal to any H on metal and, where electrons are trapped, the nearby metal or pair of metals whose spheres gain most s electrons in r²SCAN. Beside an H, those must also match the metals that hold the electrons in our DFT code. If that leaves no O or no metal, the most changed one is added, which is that within 4 Å whose 1s level the defect moves most, up or down. In, Ga and Zn count as bonded to O within 2.65, 2.35 and 2.5 Å, and to H within 2.45, 2.2 and 2.25, and H to O within 1.3. An initial-state shift can have the wrong sign beside a defect: in our first 450 or so defects, r²SCAN's hole added 0.4 to 1.0 eV at a hydroxyl, and took 0.3 to 1.0 eV from a metal with trapped electrons, 0.2 ± 0.1 from a hydride's metal and 0.1 ± 0.2 from an O beside a vacancy. Beside a charged defect that was alone, with no free carriers, the shifts would be roughly 0.2 eV higher for each positive charge and lower for each negative one, which can be 100% of them, and that isn't added. The few drawn atoms leave the zero of the shifts with a hole unsure by about 0.04 eV, or 8% of a shift of 0.5 eV. In five defects' cells, a cutoff of 600 eV or four k-points moved r²SCAN's shifts by at most 0.01 eV, or 2% of their mean size. Between gases, such shifts were within about 5% of those of PySCF with all electrons, though each metal had only two or three gases. No larger cell was tried, and no second code has repeated a film. Against hydroxyls' measured O 1s shifts in eight crystalline hydroxides and oxyhydroxides, r²SCAN's were 14% (0.16 eV) off on average, mostly too small, which passes our bar of 25%. LAK's and HSE06's were 12% off. In amorphous InGaZnO₄, ZnGa₂O₄ and ZnAl₂O₄, seven separations of O 1s from a metal's line, less the same in that metal's own oxide, were 92% (0.23 eV) off in r²SCAN, which misses that bar, though the sources themselves scatter by 0.1 to 0.3 eV. The shifts of metal–metal bonds in GaSe and InSe had the right sign and were 33% too small, but are too few for a test. No shift at a vacancy or a hydride was checked. Sites with no such form, which can be most of them, give no value. Two sites that lead to one form count once, and a quantity is over those that have it in all its methods. The methods share their atoms, so they can agree on a difference that is only the sample's scatter."], "members": [{"member": "In:Ga:Zn = 1:2:1, cooled at 10 K/ps", "note": "Over 17 values, with a standard error of about 0.08. In 5, the form leaves a lasting rearrangement of the film.", "r²SCAN": -0.34, "LAK": -0.34, "HSE06": -0.39}, {"member": "In:Ga:Zn = 3:2:1, cooled at 10 K/ps", "note": "Over 28 values, with a standard error of about 0.06. In 4, the form relaxes to another structure in HSE06. In 5, the form is shallow in r²SCAN, and may ionise in a larger cell. In 1, the form leaves a lasting rearrangement of the film.", "r²SCAN": -0.38, "LAK": -0.39, "HSE06": -0.46}], "agreement": {"margin": 0.12, "all methods": {"on_each_member's_sign": {"agree": 2, "disagree": 0}, "on_each_pair's_order": {"agree": 0, "disagree": 0, "too_close_to_tell": 1}}, "LAK against r²SCAN": {"on_each_member's_sign": {"agree": 2, "disagree": 0}, "on_each_pair's_order": {"agree": 0, "disagree": 0, "too_close_to_tell": 1}, "mean_difference": -0.005, "mean_absolute_difference_as_percent_of_the_mean_size": 1.4, "mean_absolute_difference_in_changes_between_members_as_percent_of_their_mean_size": null}, "HSE06 against r²SCAN": {"on_each_member's_sign": {"agree": 2, "disagree": 0}, "on_each_pair's_order": {"agree": 0, "disagree": 0, "too_close_to_tell": 1}, "mean_difference": -0.065, "mean_absolute_difference_as_percent_of_the_mean_size": 18.1, "mean_absolute_difference_in_changes_between_members_as_percent_of_their_mean_size": null}}}, {"quantity": "the mean over a film of the In 3d shift of the most changed metal within 4 Å at charge +2, with the hole, in eV", "methods_and_checks": ["Plane-wave PAW DFT in VASP 6.6.1, with the potentials In_d, Ga_d_GW, Zn, O and H, at 450 eV, in a periodic amorphous cell of about 72 metal atoms, made self-consistent at the one k-point (¼, ¼, ¼). Each run begins with a rough one in PBEsol, which in a charged cell gives a BRMIX warning, as it starts from neutral atoms. Every run is a single point at a structure that r²SCAN relaxed in our DFT code, in a cell that a learned potential had quenched. A defect's structure is a minimum from a search about one site. It needn't be the lowest there, nor its charge the stable one. The cell has one defect for about 100 O, and a uniform background cancels any charge. Its O are matched to the perfect film's by the least movement, which also names any vacant site, and a distance from the defect is from the nearest of that site and its H. r²SCAN and LAK are meta-GGAs, and HSE06 is a screened hybrid. A shift is a core electron's binding energy, as XPS sees it, less its element's mean in the perfect cell. An initial-state shift has no hole, and is that of the depth of r²SCAN's 1s level, for the metals too. A shift with the hole comes from the cost in total energy of taking an electron from one atom's O 1s, In 3d, Ga 2p or Zn 2p shell and out of the cell, while the valence electrons relax, without spin, and the atoms and the other core electrons are held. That cost less the 1s level's depth is set against its mean over eight O, or two atoms of that metal, drawn at random from the perfect cell, and the difference is added to the initial-state shift. A defect's cell is aligned with the perfect one on the levels of the half of the atoms that lie furthest from the defect. The atoms described are any hydroxyl's O, the nearest metal to any H on metal and, where electrons are trapped, the nearby metal or pair of metals whose spheres gain most s electrons in r²SCAN. Beside an H, those must also match the metals that hold the electrons in our DFT code. If that leaves no O or no metal, the most changed one is added, which is that within 4 Å whose 1s level the defect moves most, up or down. In, Ga and Zn count as bonded to O within 2.65, 2.35 and 2.5 Å, and to H within 2.45, 2.2 and 2.25, and H to O within 1.3. An initial-state shift can have the wrong sign beside a defect: in our first 450 or so defects, r²SCAN's hole added 0.4 to 1.0 eV at a hydroxyl, and took 0.3 to 1.0 eV from a metal with trapped electrons, 0.2 ± 0.1 from a hydride's metal and 0.1 ± 0.2 from an O beside a vacancy. Beside a charged defect that was alone, with no free carriers, the shifts would be roughly 0.2 eV higher for each positive charge and lower for each negative one, which can be 100% of them, and that isn't added. The few drawn atoms leave the zero of the shifts with a hole unsure by about 0.04 eV, or 8% of a shift of 0.5 eV. In five defects' cells, a cutoff of 600 eV or four k-points moved r²SCAN's shifts by at most 0.01 eV, or 2% of their mean size. Between gases, such shifts were within about 5% of those of PySCF with all electrons, though each metal had only two or three gases. No larger cell was tried, and no second code has repeated a film. Against hydroxyls' measured O 1s shifts in eight crystalline hydroxides and oxyhydroxides, r²SCAN's were 14% (0.16 eV) off on average, mostly too small, which passes our bar of 25%. LAK's and HSE06's were 12% off. In amorphous InGaZnO₄, ZnGa₂O₄ and ZnAl₂O₄, seven separations of O 1s from a metal's line, less the same in that metal's own oxide, were 92% (0.23 eV) off in r²SCAN, which misses that bar, though the sources themselves scatter by 0.1 to 0.3 eV. The shifts of metal–metal bonds in GaSe and InSe had the right sign and were 33% too small, but are too few for a test. No shift at a vacancy or a hydride was checked. Sites with no such form, which can be most of them, give no value. Two sites that lead to one form count once, and a quantity is over those that have it in all its methods. The methods share their atoms, so they can agree on a difference that is only the sample's scatter."], "members": [{"member": "In:Ga:Zn = 1:2:1, cooled at 10 K/ps", "note": "Over 6 values, with a standard error of about 0.21. In 3, the form leaves a lasting rearrangement of the film. In 1, the form lies over another that a wider search found at its site. In 1, the form relaxes to another structure in HSE06.", "r²SCAN": 0.39, "LAK": 0.38, "HSE06": 0.43}, {"member": "In:Ga:Zn = 3:2:1, cooled at 10 K/ps", "note": "Over 18 values, with a standard error of about 0.04. In 3, the form lies over another that a wider search found at its site. In 2, the form leaves a lasting rearrangement of the film. In 1, the form relaxes to another structure in HSE06.", "r²SCAN": 0.44, "LAK": 0.44, "HSE06": 0.49}], "agreement": {"margin": 0.29, "all methods": {"on_each_member's_sign": {"agree": 2, "disagree": 0}, "on_each_pair's_order": {"agree": 0, "disagree": 0, "too_close_to_tell": 1}}, "LAK against r²SCAN": {"on_each_member's_sign": {"agree": 2, "disagree": 0}, "on_each_pair's_order": {"agree": 0, "disagree": 0, "too_close_to_tell": 1}, "mean_difference": -0.005, "mean_absolute_difference_as_percent_of_the_mean_size": 1.2, "mean_absolute_difference_in_changes_between_members_as_percent_of_their_mean_size": null}, "HSE06 against r²SCAN": {"on_each_member's_sign": {"agree": 2, "disagree": 0}, "on_each_pair's_order": {"agree": 0, "disagree": 0, "too_close_to_tell": 1}, "mean_difference": 0.045, "mean_absolute_difference_as_percent_of_the_mean_size": 10.8, "mean_absolute_difference_in_changes_between_members_as_percent_of_their_mean_size": null}}}]}